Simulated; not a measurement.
{"formula": "La5Bi3Br", "space_group": "P6_3/mcm", "property": "Bader charges", "method": {"name": "r²SCAN+rVV10, with Bader's analysis of the density", "program": "our DFT code", "known_error": "In our tests on over 100 crystals, our DFT code's and VASP's mean charges of an element differed by 0.01 e in the median, and by about 0.3 e at most, in perchlorates, where our DFT code's match a calculation with all the electrons."}, "notes": ["Sites are numbered by element in the order of the structure's list, and are given only where an element's atoms differ by 0.05 e or more.", "A Bader charge is not an oxidation state: in a salt it's usually smaller, and in an alloy it also counts how the atoms share the space.", "Our own script averages the atoms' charges, and gives any maximum of the density on a bond between two like atoms of a non-metal or metalloid to those atoms.", "The values leave out spin–orbit coupling."], "caution": "Some of these results are doubtful; see the notes after them.", "structure": {"cell": {"a": 9.781, "c": 6.806}, "sites": [["La", "4d", "1/3", "2/3", 0], ["La", "6g", 0.2736, 0, 0.25], ["Bi", "6g", 0.6179, 0, 0.25], ["Br", "2b", 0, 0, 0]], "relaxed_in": "r²SCAN+rVV10", "starting_structure": "a measured one from the Crystallography Open Database"}, "values": {"mean_charges_e": null}, "ground_state": {"method": "r²SCAN+rVV10", "program": "our DFT code", "energy_above_hull_meV_per_atom": 0, "magnetic_order": "antiferromagnetic", "kind_of_order_is_decided_in_this_method": false}, "notes_on_the_results": {"notes": ["A run for this analysis departs from the ground state's: a moment differs by 0.26 μB. So one of the two isn't converged, or they are in different states. For that reason its figures, which follow, don't count as the crystal's values.", "Bader charges, in e, as each element's mean: La +1.16, Bi −1.65 and Br −0.84.", "Where an element's atoms differ, their charges by site are: La1 +0.92 and La2 +1.31.", "The atoms' regions have mean volumes, in Å³, of: La 26.2, Bi 41.2 and Br 27.6.", "The remaining notes are on the crystal's structure and ground state.", "The magnetic order is undecided, since the lowest states are too close to rank with confidence. Only some starts reach its moments, and DFT often gives such a metal moments that the real one lacks, so this one's may not be real."]}, "run_times": {"this_property": ["Our DFT code, r²SCAN+rVV10 single point with Bader charges, 2 runs (18 atoms, 200 k-points, spin-polarised): 3.0 to 4.0 min each on 16 vCPUs (AMD EPYC)."]}}